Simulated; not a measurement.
{"formula": "Cs2CrIF6", "space_group": "I4/mmm", "property": "electric field gradients and quadrupole couplings", "method": {"name": "r²SCAN+U (U = 1 eV on Cr)", "program": "dft", "known_error": "In our tests on 74 crystals, none a known magnet or with a U, 83 quadrupole couplings lay typically 10% from the measured ones, but small ones can be far off, and in four salts with nearly degenerate d orbitals Fe's Mössbauer splittings were mostly 1.6 to 3 times too large."}, "notes": ["The gradients are for atoms at rest. Vzz is the tensor's principal value of largest size. A coupling is the size of eQVzz/h, for the isotope's tabulated quadrupole moment Q (Stone, IAEA, INDC(NDS)-0833, 2021). A site's number counts its element's sites in the structure's order.", "Spin–orbit coupling is left out, which can move the gradients at and beside I. In our tests it moved some heavy elements' by next to nothing, and Bi's in Bi₂Se₃ by over half.", "The gradients are those of the magnetic state, whose order, uneven filling of the orbitals or slight distortion can give a site a gradient or an asymmetry that the structure's symmetry forbids. Where it makes a site's atoms differ, the largest is given. An NQR line leaves out the hyperfine field of that order, which would split it.", "The remaining notes are on the crystal's structure and ground state.", "In our tests on five chlorides and bromides, the gap in r²SCAN with a U was up to 1.5 eV too narrow. We have tested no fluoride, whose gap may be several eV too narrow.", "r²SCAN+U can choose the wrong magnetic order, or give one to a crystal that really has none."], "caution": "The crystal's structure or ground state is in some doubt; see the notes after the results.", "structure": {"cell": {"a": 7.197, "c": 8.18}, "sites": [["Cs", "4d", 0, 0.5, 0.25], ["Cr", "2a", 0, 0, 0], ["I", "2b", 0, 0, 0.5], ["F", "4e", 0, 0, 0.242], ["F", "8h", 0.1852, 0.1852, 0]], "relaxed_in": "r²SCAN+U (U = 1 eV on Cr)", "starting_structure": "a calculated one from the Alexandria database"}, "values": {"sites": {"Cs": {"Vzz_1e21_V_per_m2": 1.88, "asymmetry": 0.0, "isotope": "133Cs", "quadrupole_coupling_size_MHz": 0.156, "highest_NQR_line_MHz": 0.033}, "Cr": {"Vzz_1e21_V_per_m2": 9.74, "asymmetry": 0.0, "isotope": "53Cr", "quadrupole_coupling_size_MHz": 35.3, "highest_NQR_line_MHz": 17.7}, "I": {"Vzz_1e21_V_per_m2": 240, "asymmetry": 0.0, "Vzz_axis": "along c (towards a neighbouring F)", "isotope": "127I", "quadrupole_coupling_size_MHz": 4000, "highest_NQR_line_MHz": 1200}, "F1": {"Vzz_1e21_V_per_m2": 19.0, "asymmetry": 0.0}, "F2": {"Vzz_1e21_V_per_m2": 6.85, "asymmetry": 0.15}}}, "ground_state": {"method": "r²SCAN+U", "program": "dft", "energy_above_hull_meV_per_atom": 119, "magnetic_order": "ferromagnetic", "kind_of_order_is_decided_in_this_method": false}, "notes_on_the_results": {"notes": ["By Löwdin's projections, I's p orbital along the axis of Vzz holds 0.50 electrons, and the two across it 1.90 each on average. These counts move charge from anions to cations, so they compare only between sites with like neighbours, and to about 0.03 electron. In our tests such counts followed large changes of a gradient, but not always those of about 10%.", "The remaining notes are on the crystal's structure and ground state.", "The magnetic order is undecided, since the lowest states are too close to rank with confidence.", "The gap depends on the order: in r²SCAN+U and on the same k-points, another state, with opposed spins and no net moment, has a gap that is 0.18 eV wider."]}, "run_times": {"this_property": ["r²SCAN+U single point with electric field gradients (10 atoms, 6×6×6 k-mesh, spin-polarised): 45 s on 4 vCPUs (Intel Xeon).", "r²SCAN+U single point (10 atoms, 6×6×6 k-mesh, spin-polarised): 49 s on 4 vCPUs (Intel Xeon).", "Together these used 6.3 vCPU-minutes."]}}